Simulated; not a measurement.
{"formula": "VSe2", "space_group": "P-3m1", "property": "lattice thermal conductivity", "of": {"temperature_K": 300}, "method": {"name": "harmonic phonons by finite displacements in r²SCAN+rVV10", "program": "Our DFT code for the forces and phonopy 4.13 for the interpolation, with our own scripts for the force constants and sums", "known_error": "In our tests of r²SCAN, 11 of 136 crystals with a measured structure had an imaginary mode, and in 7 crystals whose lowest mode was at 20i to 73i cm⁻¹, VASP's lay within 9 cm⁻¹ of it."}, "notes": ["The electrons are smeared by 0.15 eV, which weakens any anomaly that comes from the Fermi surface.", "The k-points can move a metal's low modes far: in our tests a denser mesh raised one by half in one metal, and made a large imaginary one real in another.", "The spectrum is that of this magnetic state, and weak moments that the real metal lacks could hide an instability.", "The remaining notes are on the crystal's structure and ground state.", "Without a U, r²SCAN+rVV10 can turn an insulating sulfide or selenide with moments into a metal, as r²SCAN did GaV₄S₈ in our tests, though most such metals had no gap in HSE06 either.", "r²SCAN+rVV10 can give a metal moments that are too large, or that the real one lacks, and can choose the wrong order."], "caution": "Some of these results are doubtful; see the notes after them.", "values": {"conductivity_W_per_m_K": null}, "structure": {"cell": {"a": 3.407, "c": 6.127}, "sites": [["V", "1a", 0, 0, 0], ["Se", "2d", "1/3", "2/3", 0.2498]], "relaxed_in": "r²SCAN+rVV10", "starting_structure": "a calculated one from the Materials Project"}, "ground_state": {"method": "r²SCAN+rVV10", "program": "our DFT code", "energy_above_hull_meV_per_atom": 11, "magnetic_order": "ferromagnetic", "kind_of_order_is_decided_in_this_method": false}, "notes_on_the_results": {"notes": ["No conductivity was calculated, since the Boltzmann equation needs every phonon to be real.", "There are imaginary modes at 2 of the 4 wavevectors that were calculated. The lowest calculated mode is 21i cm⁻¹ at M. It has 60% of its kinetic energy on V and 40% on Se. V moves furthest. So in r²SCAN the crystal would distort at 0 K, but that functional can invent such a mode in a magnetic metal. In our test it gave a stable ferromagnet (hcp Co) a mode of about 250i cm⁻¹ in two codes, where PBEsol has a real one at 266 cm⁻¹.", "The remaining notes are on the crystal's structure and ground state.", "Another structure of this formula, one built by analogy with a form of TaSe₂, in space group R3m, lies 5 meV per atom below the crystal.", "The magnetic order is undecided, since the lowest states are too close to rank with confidence."]}, "run_times": {"this_property": ["Our DFT code, r²SCAN+rVV10 single point, 28 runs (spin-polarised): from 84 s (3 atoms, 2,592 k-points) to 12 min (6 atoms, 3,456 k-points) on 16 vCPUs (AMD EPYC), summing to 2.6 h.", "phonopy, phonon spectrum and thermal properties from given force constants (3 atoms): 1 s on 4 vCPUs (Intel Xeon).", "phonopy, phonon density of states from given force constants (3 atoms): 1 s on 4 vCPUs (Intel Xeon).", "Together these used 42 vCPU-hours."]}}